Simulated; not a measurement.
{"formula": "Ba2MgWO6", "space_group": "Fm-3m", "property": "the optical frequencies, with the atoms that move in each", "method": {"name": "lattice dynamics at Γ, starting from the crystal as relaxed in BEEF-vdW", "program": "VASP 6.6.1", "run_in": "BEEF-vdW", "as_run": ["VASP calculated the vibrations at Γ from displacements in BEEF-vdW, for the relaxed crystal."], "in_general": "The harmonic frequencies at the zone centre of the primitive cell are calculated in the ground state's own method and magnetic order, for a metal or an insulator. They leave out the longitudinal shift, anharmonicity and the rest of the zone, so they can't show that a crystal is stable. Against 15 or more crystals' measurements, r²SCAN's and HSE06's highest frequency was typically 2 or 3% off, more if soft. Our DFT code gives the force constants, or VASP the forces on displaced atoms, from which our own scripts take them. The scripts impose the crystal's symmetry and the acoustic sum rule, and find the modes."}, "notes": ["VASP calculated the vibrations at Γ from displacements in BEEF-vdW, for the relaxed crystal."], "structure": {"cell": {"a": 8.203}, "sites": [["Ba", "8c", 0.25, 0.25, 0.25], ["Mg", "4a", 0, 0, 0], ["W", "4b", 0.5, 0.5, 0.5], ["O", "24e", 0.2624, 0, 0]], "relaxed_in": "BEEF-vdW", "starting_structure": "a measured one from the Crystallography Open Database"}, "values": {"lowest_optical_vibration_at_Γ_in_cm⁻¹": 116, "highest_vibration_at_Γ_without_the_longitudinal_shift_in_cm⁻¹": 774}, "notes_on_the_results": {"notes": ["Optical vibrations at Γ in cm⁻¹, each with the element that has the largest share of its kinetic energy: 116 (×3, 100% Ba), 127 (×3, 52% Ba), 129 (×3, 100% O), 261 (×3, 100% O), 272 (×3, 54% Mg), 315 (×3, 40% Mg), 424 (×3, 100% O), 524 (×2, 100% O), 566 (×3, 96% O), 774 (100% O). In a polar crystal these are the transverse frequencies.", "Each element's frequency in cm⁻¹, if one of its atoms moved in every primitive cell, all in step, with the other atoms held, as a root mean square over sites and directions: Ba 106, Mg 287, W 222 and O 412. The root mean square of all the frequencies at Γ, with the three acoustic ones as zero, is 342 cm⁻¹."]}, "run_times": {"this_calculation": ["VASP, BEEF-vdW forces in one displaced cell for Γ phonons, 10 runs (10 atoms, 5×5×5 k-mesh): 80 s to 2.7 min each on 16 vCPUs, summing to 20 min."]}}